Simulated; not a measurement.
{"formula": "BaAl2O4", "space_group": "Ama2", "property": "Pockels effect", "method": {"name": "r²SCAN perturbation theory for χ⁽²⁾, the Raman tensors, the Born charges and the vibrations at Γ, in a clamped cell at 0 K and at low optical frequency", "program": "The DFT code, with our own scripts for combining those by Veithen, Gonze and Ghosez's formula", "known_error": "In our tests on ten bulk crystals with gaps over 1.5 eV in r²SCAN, a main entry was typically 16% from the measured one and 0.6 to 1.3 times it, but three or four times off against films of AlN and GaN, and other entries were rougher."}, "notes": ["r is in Voigt's notation, with x, y and z along a, b and c. Symmetry gives the entries that aren't listed, and all change sign in the inverted crystal.", "Each largest value is over all polarisations of the light and directions of the field. The field's sense, which isn't given, is the one that makes r positive, and its parts' signs follow that.", "A field E changes the refractive index n by −n³rE/2.", "The remaining notes are on the crystal's structure and ground state.", "The gap in r²SCAN is typically 20 to 30% too narrow, by our tests."], "values": {"largest_r_pm_per_V": 0.76, "largest_n3r_pm_per_V": 3.66, "largest_n3r_over_the_permittivity_along_the_field_pm_per_V": 0.41, "of_the_largest_r": {"light_polarised": "at θ = 20° from z and φ = 0° from x", "field": "at θ = 37° from z and φ = 180° from x", "electrons_part_pm_per_V": 0.42, "ions_part_pm_per_V": 0.35, "clamped_permittivity_along_the_field": 9.94, "vibrations_that_give_most": [{"frequency_cm-1": 72, "part_pm_per_V": 0.41, "kinetic_energy": "67% on O and 26% on Al"}, {"frequency_cm-1": 412, "part_pm_per_V": 0.27, "kinetic_energy": "89% on O and 11% on Al"}, {"frequency_cm-1": 93, "part_pm_per_V": -0.26, "kinetic_energy": "91% on Ba"}]}, "of_the_largest_n3r_over_the_permittivity": {"light_polarised": "along c", "field": "along c", "refractive_index": 1.684, "r_pm_per_V": 0.76, "electrons_part_pm_per_V": 0.52, "ions_part_pm_per_V": 0.24, "clamped_permittivity_along_the_field": 8.83, "vibrations_that_give_most": [{"frequency_cm-1": 93, "part_pm_per_V": -0.37, "kinetic_energy": "91% on Ba"}, {"frequency_cm-1": 412, "part_pm_per_V": 0.34, "kinetic_energy": "89% on O and 11% on Al"}]}, "r_pm_per_V": {"r33": 0.76, "r51": -0.7, "r23": -0.48, "r13": -0.48, "r42": -0.22}, "electrons_parts_pm_per_V": {"r33": 0.52, "r51": -0.17, "r23": -0.41, "r13": -0.16, "r42": -0.42}, "ions_parts_pm_per_V": {"r33": 0.24, "r51": -0.54, "r23": -0.07, "r13": -0.31, "r42": 0.2}, "refractive_indices_for_light_polarised": {"along a": 1.698, "along b": 1.699, "along c": 1.684}}, "measured": ["Measured on BaAl2O4 (P63): refractive index 1.683 (at 589 nm)."], "structure": {"cell": {"a": 8.808, "b": 9.124, "c": 5.172}, "sites": [["Ba", "4b", 0.25, 0.003, 0], ["Al", "8c", 0.0546, 0.3303, 0.0111], ["O", "4a", 0, 0, 0.6385], ["O", "4b", 0.25, 0.3181, 0.066], ["O", "8c", 0.0252, 0.3191, 0.6759]], "relaxed_in": "r²SCAN", "starting_structure": "a calculated one from the Open Quantum Materials Database"}, "ground_state": {"method": "r²SCAN", "program": "dft", "energy_above_hull_meV_per_atom": 0, "magnetic_order": "none"}, "notes_on_the_results": {"notes": ["The electrons' response keeps r²SCAN's own gap, which is about 4.5 eV on its k-mesh, though a mesh can miss the band edges. The cell is clamped, as above its acoustic resonances, so the part that a piezoelectric strain adds is left out.", "An assumed error of 0.06 eV/Å² in the force constants could change the largest r by about 0.09 pm/V.", "The product n³r is largest for about the same light and field as r."]}, "run_times": {"this_property": ["r²SCAN DFPT Raman tensors and χ⁽²⁾ with their ground state (14 atoms, 18 k-points, 75-point k-mesh for the density and further k-points of its own for the field's response): 23 s on 16 vCPUs (AMD EPYC).", "r²SCAN DFPT Γ-point phonons, permittivity and Born charges with their ground state (14 atoms, 48 k-points, further k-points of its own for the field's response): 25 s on 16 vCPUs (AMD EPYC).", "Together these used 13 vCPU-minutes."]}}